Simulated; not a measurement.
{"formula": "Mg2CuGa", "space_group": "Cmcm", "property": "optical response and colour of a metal", "method": {"name": "r²SCAN", "program": "dft", "known_error": "In our tests on 21 metals, its reflectance near 633 nm missed the measured one by 4 percentage points in the median, but by 19 to 28 in copper, TiN and AuAl₂, and in an earlier test by 38 in VN."}, "notes": ["The spectrum is that of independent particles, without local fields or spin–orbit coupling. The free electrons' damping isn't calculated, but taken as 0.1 eV. The transitions between bands are smeared by 0.1 eV, and their lifetimes, which would smooth peaks and dips, are left out.", "A reflectance is a flat surface's at normal incidence, and the colour is that of its mirror reflection in daylight. They and ε are means over polarisations. The film is free-standing and has that mean ε, and the sunlight is AM1.5G. The sphere is far smaller than the wavelength, and a value for a range is a mean over photon energy. The dip is the lowest clear local minimum from 390 to 750 nm, and its place is only rough.", "r²SCAN puts the filled d bands of Cu too high, so any transitions from them begin too low, in a true metal by some tenths of an eV.", "The lowest plasmon is taken as the first energy at which ε₁ rises through zero with an ε₂ under 2, or under 5 if that zero is sharp. The strongest peak of energy loss can lie far higher. Over 8 eV ε₁ often grazes zero, so the plasmon can be many eV wide, and another zero could have counted. Its energy hasn't been tested against measurement."], "values": {"unscreened_plasma_energy_of_free_electrons_eV": 5.79, "least_unscreened_plasma_energy_over_polarisations_eV": 3.43, "polarisation_of_plasmon_and_onset": "along c", "lowest_plasmon_eV": 13.07, "interband_onset_eV": null, "reflectance_percent": {"450 nm": 72, "550 nm": 68, "633 nm": 66, "650 nm": 67}, "permittivity_at_633_nm": {"ε1": -11, "ε2": 22}, "dip_in_reflectance": {"wavelength_nm": 610, "reflectance_percent": 65}, "interband_ε2": {"0.5 eV": 75, "0.75 eV": 49, "1 eV": 39, "1.25 eV": 46, "1.5 eV": 37, "2 eV": 22, "3 eV": 12, "5 eV": 3.2}, "plasmonic_quality_−ε1/ε2_at_633_nm": 0.52, "colour_CIELAB": {"L*": 86, "a*": -1, "b*": -3, "C*": 3}, "sunlight_absorbed_by_an_opaque_piece_percent": 27, "daylight_through_a_10_nm_film_percent": 17, "width_of_hyperbolic_range_eV": 0.0, "absorption_of_a_small_sphere_in_water_um2_per_um3": {"400 to 700 nm": 11, "700 to 1350 nm": 3.0}, "mean_interband_ε2_from_800_to_2500_nm": 47}, "structure": {"cell": {"a": 8.006, "b": 6.662, "c": 5.163}, "sites": [["Mg", "8g", 0.1844, 0.3412, 0.25], ["Cu", "4a", 0, 0, 0], ["Ga", "4c", 0, 0.6889, 0.25]], "relaxed_in": "r²SCAN", "starting_structure": "a calculated one from the Alexandria database"}, "ground_state": {"method": "r²SCAN", "program": "dft", "energy_above_hull_meV_per_atom": 54, "magnetic_order": "none"}, "notes_on_the_results": {"notes": ["The free electrons' plasma energy is 5.79 eV (3.4 along a, 6.3 along b and 7.0 along c). The plasmon is given for light polarised along c, where the crystal conducts best. With the transitions between bands, the lowest plasmon lies at 13.07 eV, where that polarisation's ε₁ rises through zero and ε₂, with the free electrons' part, is 0.41.", "For light polarised along c, the ε₂ of the transitions between bands is already over 1 at 0.3 eV, the lowest energy that is looked at, so no onset is given. A clear window, in which it stays under 1 just above the plasmon, is looked for only where the plasmon lies under 5 eV.", "At 633 nm, by axis, ε is −19 + 28i along a, −3.8 + 22i along b and −11 + 17i along c. Depending on the polarisation, it reflects 73% along a, 58% along b and 66% along c, a contrast of 15 points.", "The absorption of a small sphere of it in water has no strong, clear peak between 0.5 and 5 eV, but rises to 132 μm² per μm³ by 5 eV. The sphere's plasmon needs ε₁ near −3.5 and a small ε₂.", "From 0.62 eV to 1.35 eV, ε₁ is negative for one polarisation and positive for another. But to count as hyperbolic it has to be larger in size than ε₂ in both, and no such range is 0.05 eV wide. Within that stretch it comes nearest at 0.92 eV, where ε is 34 + 44i along a, −50 + 47i along b and −62 + 37i along c."]}, "run_times": {"this_property": ["r²SCAN single point with independent-particle optics (8 atoms, 500 k-points, 95 bands, k·p interpolation between the k-points): 1.9 min on 4 vCPUs (Intel Xeon)."]}}